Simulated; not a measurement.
{"formula": "Sc3AgAl2", "space_group": "P4/mmm", "property": "magnetic ground state among collinear orders", "method": {"name": "r²SCAN", "program": "dft", "known_error": "On metals with no moment on V to Ni or in an f shell in our tests, it told rightly whether a magnet has a net moment or is an antiferromagnet in 4 of 7, gave moments to 7 of 18 that have no magnetic order, and made weak magnets' moments several times too large. Its competing phases and elements may have used any of our builds. Put on one zero, their energies agreed within 0.13 meV per atom in nine of ten, but about one magnetic run in fifty ended in another state."}, "structure": {"cell": {"a": 3.273, "c": 10.957}, "sites": [["Sc", "1a", 0, 0, 0], ["Sc", "2g", 0, 0, 0.3328], ["Ag", "1d", 0.5, 0.5, 0.5], ["Al", "2h", 0.5, 0.5, 0.1682]], "relaxed_in": "r²SCAN", "starting_structure": "a calculated one from the Alexandria database"}, "values": {"magnetic_order": "none", "kind_of_order_is_decided_in_this_method": true, "net_moment_μB_per_formula_unit": 0.0}, "ground_state": {"method": "r²SCAN", "program": "dft", "energy_above_hull_meV_per_atom": 10}, "notes_on_the_results": {"notes": ["No lower state came from starting with parallel or opposed spins. The relaxation ended with a net 0.07 μB in its cell of 6 atoms, which counts as only a trace, so the final run had no spin."]}}